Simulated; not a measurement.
{"formula": "MnNi3", "space_group": "I4/mmm", "property": "magnetic ground state among collinear orders", "method": {"name": "r²SCAN", "program": "dft", "known_error": "On metals of V to Ni other than oxides and halides in our tests, it told rightly whether a magnet has a net moment or is an antiferromagnet in 82 of 96, made strong magnets' net moments 14% too large on average, and gave moments to 13 of 22 that have no magnetic order. Its competing phases and elements may have used any of our builds. Put on one zero, their energies agreed within 0.13 meV per atom in nine of ten, but about one magnetic run in fifty ended in another state."}, "notes": ["The moments are spins alone, and a site's is that within a sphere whose radius is about 0.4 of its atom's shortest bond.", "A label such as Ni1 counts that element's sites, in the structure's order.", "Moments that are too large can reverse the polarisation's sign, as they do in iron.", "In our tests r²SCAN made most magnetic metals' net moments too large, a few by over half. A weak moment can be several times too large, and even a large one may not be real."], "caution": "Some of these results are doubtful; see the notes after them.", "structure": {"cell": {"a": 3.561, "c": 14.135}, "sites": [["Mn", "4e", 0, 0, 0.1247], ["Ni", "4c", 0, 0.5, 0], ["Ni", "4d", 0, 0.5, 0.25], ["Ni", "4e", 0, 0, 0.3745]], "relaxed_in": "r²SCAN", "starting_structure": "a guess, made by putting other elements into another crystal's structure, and relaxing or resizing it with learned potentials"}, "values": {"magnetic_order": "ferromagnetic", "kind_of_order_is_decided_in_this_method": true, "net_moment_μB_per_formula_unit": 5.65, "magnetisation_T": 1.47, "site_moments_μB": {"Mn": 3.53, "Ni1": 0.77, "Ni2": 0.7, "Ni3": 0.84}, "spin_polarisation_at_fermi_level_percent": -66, "list_of_orders": [{"order": "parallel spins", "energy_meV_per_magnetic_atom": 0}, {"order": "spins opposed in none of the Mn–Mn pairs at 3.52 Å, none at 3.56 Å and all at 4.35 Å", "energy_meV_per_magnetic_atom": 16.0}, {"order": "spins opposed in all of the Mn–Mn pairs at 3.52 Å, none at 3.56 Å and all at 4.35 Å", "energy_meV_per_magnetic_atom": 53}, {"order": "spins opposed in all of the Mn–Mn pairs at 3.52 Å, none at 3.56 Å and none at 4.35 Å", "energy_meV_per_magnetic_atom": 62}]}, "measured": ["Measured on Ni3Mn (Pm-3m): ordered moment 3.2 μB (for Mn, ordered alloy).", "Measured on Ni3Mn (phase not stated): ordered moment 3.2 μB (for Mn, ordered alloy, approximate, neutron diffraction and magnetization).", "Measured on Ni3Mn (Cu3Au type, ordered, Pm-3m): ordered moment 3.18 μB (for Mn, 298 K, neutron diffraction).", "Measured on Ni3Mn (Pm-3m): saturation magnetisation 1.09 T (0 K, atomically ordered, absolute saturation).", "Measured on Ni3Mn (L1_2, Pm-3m): saturation magnetisation 1 T.", "Measured on Ni3Mn (Cu3Au type, Pm-3m): saturation moment per atom 1.1 μB (0 K, ordered).", "Measured on Ni0.75Mn0.25 (Pm-3m): saturation moment per atom 1.02 μB (atomically ordered)."], "ground_state": {"method": "r²SCAN", "program": "dft", "energy_above_hull_meV_per_atom": 29}, "notes_on_the_results": {"notes": ["By their coarse meshes of k-points, the list's energies can be several meV off.", "The polarisation is averaged over about 0.1 eV, and is negative since it favours the minority spin.", "The crystal lies 29 meV per atom above another structure of this formula, a measured one (COD 1523338) in space group Pm-3m.", "This is the lowest state found from ten collinear starts. The list's distances and energies, per Mn or Ni atom, are from rougher runs with fewer k-points, on the structure relaxed from parallel spins. With the two compared states relaxed and with the full k-points, the best other state lies 14.5 meV per Mn or Ni atom higher. The list leaves out further states, from +63 up."]}}